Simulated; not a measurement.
{"formula": "La2CoRhO6", "space_group": "C2/m", "property": "electric field gradients and quadrupole couplings", "method": {"name": "r²SCAN+U (U = 2.3 eV on Co)", "program": "dft", "known_error": "In our tests on 74 crystals, none a known magnet or with a U, 83 quadrupole couplings lay typically 10% from the measured ones, but small ones can be far off, and in four salts with nearly degenerate d orbitals Fe's Mössbauer splittings were mostly 1.6 to 3 times too large."}, "notes": ["The gradients are for atoms at rest. Vzz is the tensor's principal value of largest size. A coupling is the size of eQVzz/h, for the isotope's tabulated quadrupole moment Q (Stone, IAEA, INDC(NDS)-0833, 2021). A site's number counts its element's sites in the structure's order.", "The gradients are those of the magnetic state, whose order, uneven filling of the orbitals or slight distortion can give a site a gradient or an asymmetry that the structure's symmetry forbids. Where it makes a site's atoms differ, the largest is given. An NQR line leaves out the hyperfine field of that order, which would split it.", "The remaining notes are on the crystal's structure and ground state.", "r²SCAN+U can choose the wrong magnetic order, or give one to a crystal that really has none.", "With a U, an order of the d orbitals can distort a crystal far more than it really does."], "caution": "Some of these results are doubtful; see the notes after them.", "structure": {"cell": {"a": 9.662, "b": 5.517, "c": 5.629, "beta": 124.7}, "sites": [["La", "4i", 0.2484, 0, 0.7396], ["Co", "2a", 0, 0, 0], ["Rh", "2d", 0, 0.5, 0.5], ["O", "4i", 0.2513, 0, 0.1607], ["O", "8j", 0.0515, 0.2513, 0.308]], "relaxed_in": "r²SCAN+U (U = 2.3 eV on Co)", "starting_structure": "a calculated one from the Alexandria database"}, "values": {"sites": {"La": {"Vzz_1e21_V_per_m2": -13.8, "asymmetry": 0.95, "isotope": "139La", "quadrupole_coupling_size_MHz": 68.9, "highest_NQR_line_MHz": 13.3}, "Co": {"Vzz_1e21_V_per_m2": -10.3, "asymmetry": 0.07, "Vzz_axis": "at 43° to its shortest bond (to O)", "isotope": "59Co", "quadrupole_coupling_size_MHz": 105, "highest_NQR_line_MHz": 22.4}, "Rh": {"Vzz_1e21_V_per_m2": -15.3, "asymmetry": 0.0}, "O1": {"Vzz_1e21_V_per_m2": 9.07, "asymmetry": 0.22, "isotope": "17O", "quadrupole_coupling_size_MHz": 5.61, "highest_NQR_line_MHz": 1.67}, "O2": {"Vzz_1e21_V_per_m2": 7.74, "asymmetry": 0.46, "isotope": "17O", "quadrupole_coupling_size_MHz": 4.79, "highest_NQR_line_MHz": 1.38}}}, "ground_state": {"method": "r²SCAN+U", "program": "dft", "energy_above_hull_meV_per_atom": 10, "magnetic_order": "ferromagnetic", "kind_of_order_is_decided_in_this_method": false}, "notes_on_the_results": {"notes": ["By Löwdin's projections, Co's d orbitals hold 7.18 electrons, and dxy + dx²−y² − (dxz + dyz)/2 − dz² is −0.36, with z along the axis of Vzz. These counts move charge from anions to cations, so they compare only between sites with like neighbours, and to about 0.03 electron. A positive imbalance makes Vzz more positive, but uneven p orbitals, which aren't counted, often outweigh it.", "At La, Rh, O1 and O2, a coarser mesh of k-points may change the gradient by up to a quarter, or by 0.04 × 10²¹ V/m² where it is small.", "Where the asymmetry is near 1, Vzz's sign and axis say little.", "The remaining notes are on the crystal's structure and ground state.", "The crystal's relaxation began in space group R-3 with 10 atoms in the primitive cell, and didn't keep that symmetry.", "The crystal lies 10 meV per atom above another structure of this formula, one built by analogy with a form of Nd₂NiCoO₆, in space group P2_1/c.", "The magnetic order is undecided, since the lowest states are too close to rank with confidence.", "The electrons with a U may settle in several states, and this is the lowest that a search found in this cell.", "The crystal comes out as a metal with its U, which suits insulators: a U favours moments, and an order of charges or orbitals that would open a gap can be missed.", "The ground state leaves out spin–orbit coupling, which is strong on Rh, and can change or remove the moments, and with them the order and any gap."]}, "run_times": {"this_property": ["r²SCAN+U single point with electric field gradients, 2 runs (40 atoms, spin-polarised): 6.4 min (108 k-points) and 17 min (210 k-points) on 16 vCPUs (Intel Xeon).", "r²SCAN+U single point (40 atoms, 200 k-points, spin-polarised): 9.4 min on 32 vCPUs (Intel Xeon).", "Together these used 11 vCPU-hours."]}}